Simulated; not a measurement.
{"formula": "YNb2O6", "space_group": "C2/m", "property": "orbital make-up of the electronic states", "method": {"name": "r²SCAN, with Löwdin's projections of the states", "program": "our DFT code", "known_error": "In our tests on 61 crystals, our DFT code and VASP agreed within 0.05 eV on a centre and 1 point on a share nine times in ten, but another choice of orbitals often changes a share by 10 to 60% of itself, and typically moves a centre by 0.1 eV, or by 0.3 for an early metal's d and 0.7 for a metal's p."}, "notes": ["Our DFT code projects the states on free atoms' orbitals, made orthogonal by Löwdin's method, and our own script averages over energy, so counts and shares are approximate.", "A shell's centre is the mean energy of the middle 80% of its filled states, over all its element's atoms, and its marks are the means around their 10% and 90% points. Its count includes its share of the bonds, so a formally empty shell has one too.", "What a shell has below the lowest energy that is counted, as in the 2s bands of N, O and F, is left out, so its count can be short.", "Energies are from the Fermi level, and states are counted down to −12 eV. A shell may have gaps between its marks, so its centre is a mean and needn't be a level. Weight in a distant band can pull a mark far out, and the centre too.", "Densities of states are of both spins, and are converged to about 5%, except beside narrow peaks and in dips. Those at the Fermi level are averaged over about 0.1 eV, so beside a steep edge they take in its tail.", "The rest of the states lies in shells that aren't named, such as most elements' outer s, or in no orbital, as between the atoms. Most metals' empty p shells aren't projected on, so their neighbours' counts and shares take in part of that weight.", "The d shell of Y is wide enough to take in part of the neighbours' states, so its weight in the filled states and at the Fermi level can be too high.", "The remaining notes are on the crystal's structure and ground state.", "Without a U, r²SCAN can turn an insulating oxide or halide with moments into a metal.", "r²SCAN can give a metal moments that are too large, or that the real one lacks, and can choose the wrong order."], "values": {"filled_shells": {"Y 4d": {"electrons_per_atom": 1.1, "centre_eV": -6.37, "lower_mark_eV": -7.9, "upper_mark_eV": -4.8}, "Nb 4d": {"electrons_per_atom": 2.7, "centre_eV": -6.7, "lower_mark_eV": -8.6, "upper_mark_eV": -1.1}, "O 2p": {"electrons_per_atom": 4.9, "centre_eV": -6.08, "lower_mark_eV": -8.2, "upper_mark_eV": -4.6}}, "states_at_the_fermi_level_per_eV_per_atom": 0.17, "mean_states_per_eV_per_atom_in_ranges_from_the_fermi_level": {"−1.5 to 0 eV": 0.074, "−0.3 to 0 eV": 0.19, "0 to 0.3 eV": 0.19, "0 to 1.5 eV": 0.65}, "shares_at_the_fermi_level_percent": {"Nb 4d": 78, "O 2p": 16, "Y 4d": 2, "the rest": 5}, "states_at_the_fermi_level_per_eV_per_atom_of_its_element": {"Y 4d": 0.026, "Nb 4d": 0.58, "O 2p": 0.039}}, "structure": {"cell": {"a": 10.153, "b": 3.832, "c": 7.079, "beta": 117.36}, "sites": [["Y", "2a", 0, 0, 0], ["Nb", "4i", 0.1795, 0, 0.6255], ["O", "4i", 0.022, 0, 0.6945], ["O", "4i", 0.2826, 0, 0.4106], ["O", "4i", 0.3519, 0, 0.8945]], "relaxed_in": "r²SCAN", "starting_structure": "a calculated one from the Alexandria database"}, "ground_state": {"method": "r²SCAN", "program": "our DFT code", "energy_above_hull_meV_per_atom": 98, "magnetic_order": "antiferromagnetic"}, "notes_on_the_results": {"notes": ["Within 1.5 eV of the Fermi level the density of states, per eV and atom and averaged over about 0.1 eV, is highest (1.03) at +0.65 eV. Unaveraged, it is under 0.002, as in a gap or a very light band, from about −4.19 to −0.59 eV."]}, "run_times": {"this_property": ["Our DFT code, r²SCAN single point with density of states (18 atoms, 400 k-points, 2,268-point k-mesh for the density of states, spin-polarised): 2.9 min on 16 vCPUs (AMD EPYC)."]}}